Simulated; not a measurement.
{"formula": "BaPt3P", "space_group": "P4/nmm", "property": "relaxed structure and formation energy", "method": {"name": "r²SCAN", "program": "our DFT code", "known_error": "On compounds other than oxides and halides in our tests, it missed measured formation enthalpies by 0.06 eV per atom and volumes by 1.6% on average. Its competing phases and elements may have used any of our builds. Put on one zero, their energies agreed within 0.13 meV per atom in nine of ten, but about one magnetic run in fifty ended in another state."}, "notes": ["A learned potential took the relaxation's first steps, and DFT finished it. No distortion of lower symmetry was looked for, except any that an order of spins or orbitals brings, so the crystal may be unstable against one.", "The values with spin–orbit coupling rest on a further run, with no atom moved. All the others leave it out. In our tests on six compounds, our DFT code and VASP differed by 0.01 eV per atom on average in the coupling's effect on the formation energy.", "The hull is built from a list of measured and predicted phases of these elements, in the same method. Most of those were relaxed by a learned potential and then loosely by DFT, which in a few left the potential's cell as it was.", "In our tests the cohesive energies of 22 transition metals missed by 0.4 eV per atom on average, and a compound carries its elements' errors in proportion.", "The states at the Fermi level are averaged over about 0.1 eV.", "A label such as Pt1 counts that element's sites, in the structure's order.", "The formation energy is relative to bcc Ba, fcc Pt and black P (measured enthalpies usually start from red P or else from white P, which lies higher).", "Our list of phases has no other structure of this formula, so none was compared."], "structure": {"origin_choice": 2, "cell": {"a": 5.979, "c": 5.451}, "sites": [["Ba", "2a", 0.75, 0.25, 0], ["Pt", "2c", 0.25, 0.25, 0.1338], ["Pt", "4e", 0, 0, 0.5], ["P", "2c", 0.25, 0.25, 0.7126]], "relaxed_in": "r²SCAN", "before_relaxation": {"source": "a calculated one, made by putting other elements into a structure from the Materials Project or the Crystallography Open Database and relaxing it with the learned potential PET-OMat", "space_group": "P4/nmm", "origin_choice": 2, "cell": {"a": 6.008, "c": 5.503}, "sites": [["Ba", "2a", 0.75, 0.25, 0], ["Pt", "2c", 0.25, 0.25, 0.1422], ["Pt", "4e", 0, 0, 0.5], ["P", "2c", 0.25, 0.25, 0.7212]]}}, "values": {"formation_energy_eV_per_atom": -0.856, "energy_above_hull_meV_per_atom": 35, "cohesive_energy_eV_per_atom": 5.35, "band_gap_eV": 0.0, "states_at_fermi_level_per_eV_per_atom": 0.47, "unenhanced_sommerfeld_coefficient_mJ_per_K2_per_mol_of_atoms": 1.12, "density_g_per_cm3": 12.84, "volume_Å3_per_atom": 19.48, "magnetic_order": "none", "formation_energy_with_spin_orbit_eV_per_atom": -0.806, "band_gap_with_spin_orbit_eV": 0.0, "states_at_fermi_level_with_spin_orbit_per_eV_per_atom": 0.49, "dimensions_of_bonding": 3, "is_polar": false, "nearest_neighbours_Å": {"Pt–P": 2.3, "Ba–Pt": 3.08}, "neighbours": {"Ba": "12 Pt (4 at 3.08 and 8 at 3.45 Å) and 4 P at 3.37 Å", "Pt1": "1 P at 2.30 Å, 4 Pt at 2.91 Å and 4 Ba at 3.08 Å", "Pt2": "2 P at 2.41 Å (180° apart), 6 Pt (2 at 2.91 and 4 at 2.99 Å) and 4 Ba at 3.45 Å", "P": "5 Pt (1 at 2.30 and 4 at 2.41 Å) and 4 Ba at 3.37 Å"}, "lowest_mixture_of_other_formulas": [{"formula": "Ba2Pt8P", "space_group": "Amm2", "share_of_atoms": 0.44, "formation_energy_eV_per_atom": -0.745, "structure_is_by_analogy": true}, {"formula": "BaPt2P", "space_group": "I4_1/amd", "share_of_atoms": 0.32, "formation_energy_eV_per_atom": -1.05, "structure_is_from": "Alexandria"}, {"formula": "BaPt3P2", "space_group": "C2/m", "share_of_atoms": 0.24, "formation_energy_eV_per_atom": -0.947, "structure_is_from": "Alexandria"}], "energy_above_that_mixture_meV_per_atom": 35}, "notes_on_the_results": {"notes": ["Through its 4 P, Ba shares edges with 4 Ba, and corners with 4 Ba (Ba–P–Ba 125°). That count leaves out Pt.", "No lower state came from starting with parallel spins."]}, "run_times": {"relaxation_and_ground_state": ["Our DFT code, r²SCAN single point, 5 runs (10 atoms): from 7 s (180 k-points, light settings) to 12 s (48 k-points, spin-polarised) on 4 vCPUs (AMD EPYC), summing to 52 s.", "Our DFT code, r²SCAN relaxation (10 atoms, 200 k-points, 4 steps): 6 s on 16 vCPUs (AMD EPYC).", "Our DFT code, r²SCAN single point with band energies (10 atoms, 250 k-points, bands at 115 k-points): 9 s on 16 vCPUs (AMD EPYC).", "Our DFT code, r²SCAN single point with density of states (10 atoms, 108 k-points, 864-point k-mesh for the density of states): 21 s on 4 vCPUs (AMD EPYC).", "Our DFT code, r²SCAN+SOC single point with density of states (10 atoms, 108 k-points, 864-point k-mesh for the density of states): 22 s on 16 vCPUs (AMD EPYC).", "Together these used 15 vCPU-minutes."]}}